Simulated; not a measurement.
{"material": "W(110) on Sr-ended SrHfO₃(101) (orthorhombic perovskite structure)", "family": "metal films on oxides and halides", "design": {"metal": "W(110)", "substrate": "SrHfO3(101):Sr"}, "interface": "W(110) on Sr-ended SrHfO₃(101) (orthorhombic perovskite structure)", "metal_structure": "bcc", "model": "A clean film on a clean face, at 0 K. It is strained to a common cell with at least six of its atoms to a layer, and never to a smaller one or a multiple of that, even where the two lattices match, so it usually meets the face at many different sites. The work of adhesion is the work to part them, or twice the metal's surface energy if that is less. The contact angle follows from it by the Young–Dupré equation.", "method": "r²SCAN+rVV10 with PAW at 450 eV, in the DFT code. The learned potential PET-MAD searched for the face's reconstruction and the film's placing, and DFT relaxed the lowest that it found, with the ceramic's lower half held and the film's outer layers rigid. There is no dipole correction. Each material's crystal and surface energy, and an insulator's band edges, were calculated once beforehand, and aren't among this design's timed runs.", "check_against_measurements": {"summary": "The work of adhesion was compared with published wetting, mostly read at second hand (Harding 1970, Ogino 1973, Li 1992, Gladkikh 2015, and others). Nearly all is of liquid drops, whose works were divided by 0.78, the median ratio of the liquids' measured tensions to the calculated surface energies. On 46 pairs, changes were 0.73 J/m² off, against 0.84 for predicting none, but changes of substrate alone were no better than predicting none, and Fe, Co and Ni on silica came out about 1 J/m² too low. So the least change is supported only for a change of metal. A single contact angle, fitted to all pairs, does better, at 0.60. Pairs that reacted in the laboratory were left out, though some are allowed here, such as Ti on MgO. The angle was not scored, and the height and the barrier are unchecked. Three pairs that were found later, on Y₂O₃ and BaTiO₃, were missed by 0.4 to 0.6 J/m², and leave those figures nearly as they are. Only 16 of the listed crystals were compared, so the rest are unchecked, as are films of Sb, Bi and compounds.", "properties": {"work of adhesion": {"bar": "missed, with an error in a change of 0.73 J/m² where at most 0.45 was allowed, and 73% of signs right where 80% were needed", "least_change_taken_as_resolved": "0.8 J/m²"}}, "failed": {"a work of adhesion's change between two substrates": "an error in a change of 0.68 J/m², against a bar of 0.45 and 0.60 for predicting no change"}}, "warnings": ["This face's ending names its highest atoms, or an ionic crystal's highest cation, which needn't make up its whole outer plane."], "work_of_adhesion_J_per_m2": 1.19, "work_to_part_J_per_m2": 1.19, "work_to_part_before_sides_relax_J_per_m2": 2.22, "work_to_part_by_PET_MAD_J_per_m2": 0.79, "given_back_as_sides_relax_J_per_m2": {"film": 0.64, "ceramic": 0.39}, "contact_angle_degrees": 134, "metal_surface_energy_J_per_m2": 3.91, "ceramic_surface_energy_mean_of_both_faces_J_per_m2": 1.5, "first_layer_above_highest_ceramic_atom_angstrom": 2.4, "first_layer_to_nearest_ceramic_atom": {"W–O": {"least_angstrom": 2.06, "mean_angstrom": 3.0, "film_atoms": 9, "film_atoms_near_the_least": 3, "near_means_within_angstrom": 0.35}, "W–Hf": {"least_angstrom": 4.18, "mean_angstrom": 4.81, "film_atoms": 9, "film_atoms_near_the_least": 3, "near_means_within_angstrom": 0.35}, "W–Sr": {"least_angstrom": 3.0, "mean_angstrom": 3.26, "film_atoms": 9, "film_atoms_near_the_least": 5, "near_means_within_angstrom": 0.35}}, "in_the_top_angstrom_of_a_cell_of_the_bare_face": "4 O and 4 Sr", "area_angstrom2": 66.4, "film_principal_strains": [0.0511, -0.0069], "angle_as_laid_between_film_shortest_in_plane_bond_and_face_shortest_repeat_degrees": 0.0, "k_mesh": [3, 3, 1], "electron_barrier_with_HSE06_edges_eV": 1.55, "ceramic_HSE06_gap_on_its_mesh_eV": 5.88, "barrier_range_over_the_middle_atoms_eV": 0.44, "barrier_definition": "The bulk's HSE06 conduction edge, lined up on the electrostatic potential at the slab's middle atoms, less the slab's r²SCAN+rVV10 Fermi level. The range is the span of those atoms' line-ups. That span is between single sites of a thin, relaxed slab, and isn't the mean's error. In 173 test designs the innermost atoms alone moved the mean by at most about 0.25 eV.", "bulk_HSE06_and_r2SCAN_edges_seconds_on_16_CPUs": 79, "crystals": ["SrHfO₃ is indexed in Pnma, with a = 5.781 Å, b = 8.139 Å, c = 5.754 Å, as DFT relaxed it. It started from the Materials Project's entry mp-3378, which PET-MAD relaxed first."], "structure_relaxed_by_PET_MAD": {"cell_angstrom": [[0.0, 8.139, 0.0], [-8.156, 0.0, 0.0], [0.0, 0.0, 30.734]], "elements": ["O", "O", "O", "O", "Hf", "Hf", "Hf", "Hf", "O", "O", "O", "O", "Sr", "Sr", "O", "O", "O", "O", "Sr", "Sr", "O", "O", "O", "O", "Hf", "Hf", "Hf", "Hf", "O", "O", "O", "O", "Sr", "Sr", "O", "O", "O", "O", "Sr", "Sr", "O", "O", "O", "O", "Hf", "Hf", "Hf", "Hf", "O", "O", "O", "O", "Sr", "Sr", "O", "O", "O", "O", "Sr", "Sr", "W", "W", "W", "W", "W", "W", "W", "W", "W", "W", "W", "W", "W", "W", "W", "W", "W", "W", "W", "W", "W", "W", "W", "W", "W", "W", "W", "W", "W", "W", "W", "W", "W", "W", "W", "W"], "positions_angstrom": [[-6.122, 2.038, 5.5], [-4.033, 4.129, 5.71], [-4.033, 8.087, 5.711], [-1.865, 6.107, 5.634], [-6.05, 0.064, 5.914], [-2.015, 8.111, 5.94], [-2.015, 4.103, 5.939], [-6.05, 4.012, 5.914], [-2.011, 2.037, 6.118], [-8.111, 0.047, 6.132], [-8.111, 4.029, 6.132], [-6.13, 6.108, 6.062], [-4.105, 6.106, 7.646], [-8.143, 6.106, 7.68], [-5.843, 3.756, 7.849], [-5.844, 0.319, 7.849], [-2.254, 7.852, 7.866], [-2.255, 4.36, 7.866], [-8.049, 2.038, 7.774], [-3.907, 2.037, 7.86], [-1.764, 2.035, 9.518], [-8.105, 4.385, 9.659], [-8.106, 7.824, 9.66], [-5.722, 6.105, 9.631], [-1.977, 0.008, 9.923], [-6.075, 0.005, 9.916], [-6.074, 4.066, 9.916], [-1.978, 4.063, 9.923], [-6.416, 2.035, 10.115], [-4.029, 0.302, 10.154], [-4.029, 3.768, 10.154], [-2.215, 6.104, 10.237], [-0.052, 6.104, 11.79], [-4.143, 6.106, 11.828], [-1.726, 3.808, 11.91], [-1.66, 0.217, 11.97], [-6.296, 7.825, 12.012], [-6.214, 4.383, 11.983], [-3.954, 2.04, 11.972], [-8.056, 2.048, 12.009], [-5.914, 2.005, 13.73], [-4.024, 4.207, 13.859], [-4.0, 7.933, 13.716], [-1.793, 6.134, 13.859], [-6.035, 8.101, 14.069], [-6.073, 4.068, 14.016], [-1.979, 0.026, 14.006], [-1.971, 4.094, 13.96], [-2.11, 2.036, 13.997], [-8.075, 0.071, 14.381], [-8.07, 3.926, 14.038], [-6.107, 6.07, 14.481], [-3.913, 6.147, 15.842], [-0.064, 5.967, 15.872], [-6.116, 3.544, 16.184], [-5.53, 0.284, 16.172], [-2.374, 8.305, 16.154], [-1.941, 4.103, 15.949], [-8.228, 2.084, 15.829], [-3.963, 2.181, 15.734], [-5.417, 8.481, 18.154], [-4.411, 5.949, 18.786], [-3.441, 11.381, 18.69], [-8.024, 8.649, 18.707], [-7.077, 5.966, 18.778], [-6.148, 11.574, 18.186], [-2.491, 8.517, 18.208], [-9.857, 5.926, 18.791], [-8.898, 11.376, 18.698], [-4.385, 9.995, 20.664], [-3.513, 7.351, 20.779], [-2.582, 4.557, 20.834], [-7.068, 9.987, 20.748], [-6.202, 7.315, 20.836], [-5.288, 4.55, 20.83], [-9.82, 10.003, 20.78], [-8.954, 7.314, 20.808], [-7.981, 4.529, 20.807], [-5.296, 8.643, 22.999], [-4.39, 5.93, 22.999], [-3.484, 11.356, 22.999], [-8.015, 8.643, 22.999], [-7.109, 5.93, 22.999], [-6.202, 11.356, 22.999], [-2.577, 8.643, 22.999], [-9.827, 5.93, 22.999], [-8.921, 11.356, 22.999], [-4.39, 9.999, 25.234], [-3.484, 7.286, 25.234], [-2.577, 4.573, 25.234], [-7.109, 9.999, 25.234], [-6.202, 7.286, 25.234], [-5.296, 4.573, 25.234], [-9.827, 9.999, 25.234], [-8.921, 7.286, 25.234], [-8.015, 4.573, 25.234]]}, "structure_relaxed_by_DFT": {"cell_angstrom": [[0.0, 8.139, 0.0], [-8.156, 0.0, 0.0], [0.0, 0.0, 30.734]], "elements": ["O", "O", "O", "O", "Hf", "Hf", "Hf", "Hf", "O", "O", "O", "O", "Sr", "Sr", "O", "O", "O", "O", "Sr", "Sr", "O", "O", "O", "O", "Hf", "Hf", "Hf", "Hf", "O", "O", "O", "O", "Sr", "Sr", "O", "O", "O", "O", "Sr", "Sr", "O", "O", "O", "O", "Hf", "Hf", "Hf", "Hf", "O", "O", "O", "O", "Sr", "Sr", "O", "O", "O", "O", "Sr", "Sr", "W", "W", "W", "W", "W", "W", "W", "W", "W", "W", "W", "W", "W", "W", "W", "W", "W", "W", "W", "W", "W", "W", "W", "W", "W", "W", "W", "W", "W", "W", "W", "W", "W", "W", "W", "W"], "positions_angstrom": [[-6.122, 2.038, 5.5], [-4.033, 4.129, 5.71], [-4.033, 8.087, 5.711], [-1.865, 6.107, 5.634], [-6.05, 0.064, 5.914], [-2.015, 8.111, 5.94], [-2.015, 4.103, 5.939], [-6.05, 4.012, 5.914], [-2.011, 2.037, 6.118], [-8.111, 0.047, 6.132], [-8.111, 4.029, 6.132], [-6.13, 6.108, 6.062], [-4.105, 6.106, 7.646], [-8.143, 6.106, 7.68], [-5.843, 3.756, 7.849], [-5.844, 0.319, 7.849], [-2.254, 7.852, 7.866], [-2.255, 4.36, 7.866], [-8.049, 2.038, 7.774], [-3.907, 2.037, 7.86], [-1.764, 2.035, 9.518], [-8.105, 4.385, 9.659], [-8.106, 7.824, 9.66], [-5.722, 6.105, 9.631], [-1.977, 0.008, 9.923], [-6.075, 0.005, 9.916], [-6.074, 4.066, 9.916], [-1.978, 4.063, 9.923], [-6.416, 2.035, 10.115], [-4.029, 0.302, 10.154], [-4.029, 3.768, 10.154], [-2.215, 6.104, 10.237], [-0.036, 6.102, 11.804], [-4.162, 6.101, 11.834], [-1.733, 3.808, 11.899], [-1.663, 0.239, 11.948], [-6.299, 7.832, 11.986], [-6.208, 4.386, 11.961], [-3.96, 2.035, 11.969], [-8.047, 2.045, 12.011], [-5.898, 2.013, 13.69], [-4.03, 4.24, 13.866], [-4.006, 7.932, 13.681], [-1.799, 6.142, 13.835], [-6.03, 8.128, 14.069], [-6.082, 4.063, 14.034], [-1.988, 0.04, 13.99], [-1.98, 4.102, 13.942], [-2.149, 2.048, 13.971], [-8.078, 0.102, 14.332], [-8.074, 3.925, 13.976], [-6.136, 6.085, 14.434], [-3.931, 6.199, 15.779], [-0.067, 5.987, 15.805], [-6.158, 3.516, 16.133], [-5.506, 0.31, 16.132], [-2.376, 8.301, 16.102], [-1.867, 4.094, 15.924], [-8.236, 2.099, 15.785], [-3.966, 2.197, 15.733], [-5.423, 8.487, 18.191], [-4.438, 5.925, 18.719], [-3.468, 11.426, 18.662], [-8.059, 8.612, 18.665], [-7.11, 5.941, 18.711], [-6.18, 11.519, 18.228], [-2.516, 8.515, 18.23], [-9.889, 5.908, 18.718], [-8.941, 11.366, 18.631], [-4.416, 9.969, 20.624], [-3.526, 7.338, 20.713], [-2.599, 4.566, 20.772], [-7.099, 9.985, 20.68], [-6.227, 7.285, 20.758], [-5.32, 4.538, 20.762], [-9.854, 9.988, 20.714], [-8.972, 7.293, 20.745], [-8.015, 4.521, 20.74], [-5.317, 8.632, 22.928], [-4.411, 5.919, 22.928], [-3.505, 11.345, 22.928], [-8.036, 8.632, 22.928], [-7.13, 5.919, 22.928], [-6.224, 11.345, 22.928], [-2.598, 8.632, 22.928], [-9.848, 5.919, 22.928], [-8.942, 11.345, 22.928], [-4.411, 9.988, 25.164], [-3.505, 7.275, 25.164], [-2.598, 4.562, 25.164], [-7.13, 9.988, 25.164], [-6.223, 7.275, 25.164], [-5.317, 4.562, 25.164], [-9.848, 9.988, 25.164], [-8.942, 7.275, 25.164], [-8.036, 4.562, 25.164]]}, "run_times": ["search of a film's placings with PET-MAD (96 atoms): 103 s on 16 vCPUs (AMD EPYC).", "r²SCAN+rVV10 relaxation of a slab, 5 runs (36 to 96 atoms): 22 to 350 s each on 16 vCPUs (AMD EPYC).", "r²SCAN+rVV10 levels of a slab (96 atoms): 67 s on 16 vCPUs (AMD EPYC)."]}